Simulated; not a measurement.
{"formula": "Sc8GaC4", "space_group": "I4/m", "property": "relaxed structure and formation energy", "method": {"name": "r²SCAN", "program": "dft", "known_error": "On alloys and other crystals with few anions or none in our tests, it missed measured formation enthalpies by 0.05 eV per atom and volumes by 1.5% on average. Its competing phases and elements may have used any of our builds. Put on one zero, their energies agreed within 0.13 meV per atom in nine of ten, but about one magnetic run in fifty ended in another state."}, "notes": ["A learned potential took the relaxation's first steps, and DFT finished it. No distortion of lower symmetry was looked for, except any that an order of spins or orbitals brings, so the crystal may be unstable against one.", "The hull is built from a list of measured and predicted phases of these elements, in the same method. Most of those were relaxed by a learned potential and then loosely by DFT, which in a few left the potential's cell as it was.", "In our tests the cohesive energies of 22 transition metals missed by 0.4 eV per atom on average, and a compound carries its elements' errors in proportion.", "The states at the Fermi level are averaged over about 0.1 eV.", "A label such as Sc1 counts that element's sites, in the structure's order.", "Our list of phases has no other structure of this formula, so none was compared."], "caution": "Some of these results are doubtful; see the notes after them.", "values": {"formation_energy_eV_per_atom": -0.565, "energy_above_hull_meV_per_atom": 110, "cohesive_energy_eV_per_atom": 5.61, "band_gap_eV": 0.0, "states_at_fermi_level_per_eV_per_atom": 0.57, "unenhanced_sommerfeld_coefficient_mJ_per_K2_per_mol_of_atoms": 1.35, "density_g_per_cm3": 3.58, "volume_Å3_per_atom": 17.04, "magnetic_order": "ferromagnetic", "kind_of_order_is_decided_in_this_method": true, "net_moment_μB_per_formula_unit": 1.81, "dimensions_of_bonding": 3, "is_polar": false, "nearest_neighbours_Å": {"Sc–C": 2.27, "Sc–Ga": 3.21}, "neighbours": {"Sc1": "3 C at 2.27 Å and 11 Sc at 3.08 to 3.39 Å", "Sc2": "3 C (1 at 2.28 and 2 at 2.31 Å), 9 Sc at 3.08 to 3.39 Å and 2 Ga at 3.21 Å", "Ga": "8 Sc at 3.21 Å", "C": "6 Sc (3 at 2.27, 1 at 2.28 and 2 at 2.31 Å) [CSc₆ octahedron, angles 84 to 97°]"}, "shortest_distances_of_other_pairs_Å": {"Ga–Ga": 3.39}, "lowest_mixture_of_other_formulas": [{"formula": "Sc3GaC", "space_group": "Pm-3m", "share_of_atoms": 0.385, "formation_energy_eV_per_atom": -0.786, "structure_is_from": "the Materials Project"}, {"formula": "Sc2C", "space_group": "R-3m", "share_of_atoms": 0.346, "formation_energy_eV_per_atom": -0.579, "structure_is_by_analogy": true}, {"formula": "Sc4C3", "space_group": "I-43d", "share_of_atoms": 0.269, "formation_energy_eV_per_atom": -0.641, "structure_is_from": "the Materials Project"}], "energy_above_that_mixture_meV_per_atom": 110}, "structure": {"cell": {"a": 11.43, "c": 3.392}, "sites": [["Sc", "8h", 0.0442, 0.3411, 0], ["Sc", "8h", 0.3132, 0.3522, 0], ["Ga", "2a", 0, 0, 0], ["C", "8h", 0.1533, 0.6759, 0]], "relaxed_in": "r²SCAN", "before_relaxation": {"source": "a calculated one from the Alexandria database", "space_group": "I4/m", "cell": {"a": 11.471, "c": 3.396}, "sites": [["Sc", "8h", 0.0441, 0.3407, 0], ["Sc", "8h", 0.3125, 0.3518, 0], ["Ga", "2a", 0, 0, 0], ["C", "8h", 0.1532, 0.6758, 0]]}}, "notes_on_the_results": {"notes": ["Through its 3 C, Sc1 shares an edge with 1 Sc, and corners with 13 Sc (Sc–C–Sc 88 to 179°). Through its 3 C, Sc2 shares edges with 3 Sc, and corners with 9 Sc (Sc–C–Sc 90 to 179°). That count leaves out Ga.", "The formation energy is relative to hcp Sc (ferromagnetic in r²SCAN, unlike the real metal; the moments lower that metal by about 40 meV per Sc atom), α-Ga and graphite.", "DFT often gives a metal weak moments that the real one lacks, so this one's may not be real."]}, "run_times": {"relaxation_and_ground_state": ["The learned potential PET-MAD, first guess at the structure, which DFT may not use (13 atoms): 17 s on 4 vCPUs (AMD EPYC).", "r²SCAN single point, 2 runs (13 atoms): 7 s (192 k-points, light settings) and 13 s (40 k-points, spin-polarised) on 4 vCPUs (AMD EPYC).", "r²SCAN single point, 11 runs: from 8 s (13 atoms, 192 k-points, spin-polarised, light settings) to 60 s (26 atoms, 96 k-points, spin-polarised, light settings) on 16 vCPUs, summing to 4.3 min.", "r²SCAN relaxation, 2 runs (13 atoms, 192 k-points): 8 s (4 steps) and 15 s (spin-polarised, 6 steps) on 16 vCPUs (AMD EPYC).", "r²SCAN single point with band energies (13 atoms, 540 k-points, bands at 168 k-points, spin-polarised): 29 s on 16 vCPUs (AMD EPYC).", "Together these used 86 vCPU-minutes."]}}